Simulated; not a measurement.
{"formula": "Mg30NiVO32", "space_group": "P4/mmm", "property": "electric field gradients and quadrupole couplings", "method": {"name": "r²SCAN+U (U = 2.4 eV on Ni and 1 eV on V)", "program": "our DFT code", "known_error": "In our tests on 74 crystals, none a known magnet or with a U, 83 quadrupole couplings lay typically 10% from the measured ones, but small ones can be far off, and in four salts with nearly degenerate d orbitals Fe's Mössbauer splittings were mostly 1.6 to 3 times too large."}, "notes": ["The gradients are for atoms at rest. Vzz is the tensor's principal value of largest size. A coupling is the size of eQVzz/h, for the isotope's tabulated quadrupole moment Q (Stone, IAEA, INDC(NDS)-0833, 2021). A site's number counts its element's sites in the structure's order.", "The gradient at Ni is less sure than the known error says. In our repeats of gradients over 0.3 × 10²¹ V/m² that passed our other checks, our DFT code's and VASP's sizes differed by over a quarter at 17 of 48 sites of Ni and 12 of 44 of Ir, against 4% of all others.", "The gradients are those of the magnetic state, whose order, uneven filling of the orbitals or slight distortion can give a site a gradient or an asymmetry that the structure's symmetry forbids. Where it makes a site's atoms differ, the largest is given. An NQR line leaves out the hyperfine field of that order, which would split it.", "The remaining notes are on the crystal's structure and ground state.", "In our tests on oxides, the gap in r²SCAN with a U missed measured ones by 0.5 eV on average, and was about as often too wide as too narrow.", "r²SCAN+U can choose the wrong magnetic order, or give one to a crystal that really has none."], "caution": "Some of these results are doubtful; see the notes after them.", "values": {"sites": {"Mg1": {"Vzz_1e21_V_per_m2": -0.015, "asymmetry": 0.0, "isotope": "25Mg", "quadrupole_coupling_size_MHz": 0.074, "highest_NQR_line_MHz": 0.022}, "Mg2": {"Vzz_1e21_V_per_m2": 0.073, "asymmetry": 0.0, "isotope": "25Mg", "quadrupole_coupling_size_MHz": 0.352, "highest_NQR_line_MHz": 0.105}, "Mg3": {"Vzz_1e21_V_per_m2": -0.37, "asymmetry": 0.1, "isotope": "25Mg", "quadrupole_coupling_size_MHz": 1.79, "highest_NQR_line_MHz": 0.534}, "Mg4": {"Vzz_1e21_V_per_m2": 0.104, "asymmetry": 0.94, "isotope": "25Mg", "quadrupole_coupling_size_MHz": 0.499, "highest_NQR_line_MHz": 0.133}, "Mg5": {"Vzz_1e21_V_per_m2": 0.042, "asymmetry": 0.1, "isotope": "25Mg", "quadrupole_coupling_size_MHz": 0.2, "highest_NQR_line_MHz": 0.06}, "Mg6": {"Vzz_1e21_V_per_m2": 0.075, "asymmetry": 0.62, "isotope": "25Mg", "quadrupole_coupling_size_MHz": 0.359, "highest_NQR_line_MHz": 0.101}, "Mg7": {"Vzz_1e21_V_per_m2": 0.053, "asymmetry": 0.27, "isotope": "25Mg", "quadrupole_coupling_size_MHz": 0.257, "highest_NQR_line_MHz": 0.076}, "Mg8": {"Vzz_1e21_V_per_m2": -0.1, "asymmetry": 0.83, "isotope": "25Mg", "quadrupole_coupling_size_MHz": 0.479, "highest_NQR_line_MHz": 0.13}, "Ni": {"Vzz_1e21_V_per_m2": -1.04, "asymmetry": 0.0, "isotope": "61Ni", "quadrupole_coupling_size_MHz": 4.07, "highest_NQR_line_MHz": 2.03}, "V": {"Vzz_1e21_V_per_m2": 0.32, "asymmetry": 0.0, "Vzz_axis": "along c (towards a neighbouring O)", "isotope": "51V", "quadrupole_coupling_size_MHz": 0.399, "highest_NQR_line_MHz": 0.085}, "O1": {"Vzz_1e21_V_per_m2": -0.065, "asymmetry": 0.0, "isotope": "17O", "quadrupole_coupling_size_MHz": 0.04, "highest_NQR_line_MHz": 0.012}, "O2": {"Vzz_1e21_V_per_m2": 3.54, "asymmetry": 0.0, "isotope": "17O", "quadrupole_coupling_size_MHz": 2.19, "highest_NQR_line_MHz": 0.658}, "O3": {"Vzz_1e21_V_per_m2": 0.054, "asymmetry": 0.11, "isotope": "17O", "quadrupole_coupling_size_MHz": 0.033, "highest_NQR_line_MHz": 0.01}, "O4": {"Vzz_1e21_V_per_m2": 0.042, "asymmetry": 0.6, "isotope": "17O", "quadrupole_coupling_size_MHz": 0.026, "highest_NQR_line_MHz": 0.007}, "O5": {"Vzz_1e21_V_per_m2": 0.102, "asymmetry": 0.36, "isotope": "17O", "quadrupole_coupling_size_MHz": 0.063, "highest_NQR_line_MHz": 0.018}, "O6": {"Vzz_1e21_V_per_m2": 2.38, "asymmetry": 0.04, "isotope": "17O", "quadrupole_coupling_size_MHz": 1.47, "highest_NQR_line_MHz": 0.442}, "O7": {"Vzz_1e21_V_per_m2": 1.01, "asymmetry": 0.04, "isotope": "17O", "quadrupole_coupling_size_MHz": 0.623, "highest_NQR_line_MHz": 0.187}, "O8": {"Vzz_1e21_V_per_m2": -0.057, "asymmetry": 0.96, "isotope": "17O", "quadrupole_coupling_size_MHz": 0.035, "highest_NQR_line_MHz": 0.009}}}, "structure": {"cell": {"a": 8.417, "c": 8.418}, "sites": [["Mg", "1a", 0, 0, 0], ["Mg", "1b", 0, 0, 0.5], ["Mg", "2e", 0, 0.5, 0.5], ["Mg", "2f", 0, 0.5, 0], ["Mg", "4j", 0.2506, 0.2506, 0], ["Mg", "4k", 0.2497, 0.2497, 0.5], ["Mg", "8s", 0.2501, 0, 0.2499], ["Mg", "8t", 0.2501, 0.5, 0.2491], ["Ni", "1c", 0.5, 0.5, 0], ["V", "1d", 0.5, 0.5, 0.5], ["O", "2g", 0, 0, 0.2498], ["O", "2h", 0.5, 0.5, 0.2465], ["O", "4i", 0, 0.5, 0.2493], ["O", "4l", 0.25, 0, 0], ["O", "4m", 0.2496, 0, 0.5], ["O", "4n", 0.2485, 0.5, 0], ["O", "4o", 0.2455, 0.5, 0.5], ["O", "8r", 0.2504, 0.2504, 0.25]], "relaxed_in": "r²SCAN+U (U = 2.4 eV on Ni and 1 eV on V)", "starting_structure": "a calculated one from the Materials Project"}, "ground_state": {"method": "r²SCAN+U", "program": "our DFT code", "energy_above_hull_meV_per_atom": 16, "magnetic_order": "ferromagnetic", "kind_of_order_is_decided_in_this_method": false}, "notes_on_the_results": {"notes": ["By Löwdin's projections, V's d orbitals hold 3.72 electrons, and dxy + dx²−y² − (dxz + dyz)/2 − dz² is 0.00, with z along the axis of Vzz. These counts move charge from anions to cations, so they compare only between sites with like neighbours, and to about 0.03 electron. A positive imbalance makes Vzz more positive, but uneven p orbitals, which aren't counted, often outweigh it.", "Where the asymmetry is near 1, Vzz's sign and axis say little.", "The remaining notes are on the crystal's structure and ground state.", "The lowest calculated mixture of competing phases rests on the fitted energy of Ni, with which that metal's compounds are usually off by 0.1 eV for each of its atoms, and seldom by over 0.3. Alloys and other metal-rich compounds of Ni are left out in r²SCAN+U, and one of them might lower the mixture.", "The magnetic order is undecided, since the lowest states are too close to rank with confidence."]}, "run_times": {"this_property": ["Our DFT code, r²SCAN+U single point with electric field gradients (64 atoms, 96 k-points, spin-polarised): 37 s on 16 vCPUs (AMD EPYC).", "Our DFT code, r²SCAN+U single point (64 atoms, 96 k-points, spin-polarised): 2.5 min on 16 vCPUs (Intel Xeon).", "Together these used 50 vCPU-minutes."]}}